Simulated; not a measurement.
{"formula": "Bi3AuS5", "space_group": "C2/m", "property": "relaxed structure and formation energy", "method": {"name": "r²SCAN+rVV10", "program": "dft", "known_error": "On compounds with a large volume per atom in our tests, it missed measured formation enthalpies by 0.06 eV per atom and volumes by 1.7% on average. Its competing phases and elements may have used any of our builds. Put on one zero, their energies agreed within 0.13 meV per atom in nine of ten, but about one magnetic run in fifty ended in another state."}, "notes": ["A learned potential took the relaxation's first steps, and DFT finished it. No distortion of lower symmetry was looked for, except any that an order of spins or orbitals brings, so the crystal may be unstable against one.", "The hull is built from a list of measured and predicted phases of these elements, in the same method. Most of those were relaxed by a learned potential and then loosely by DFT, which in a few left the potential's cell as it was.", "In our tests the cohesive energies of 22 transition metals missed by 0.4 eV per atom on average, and a compound carries its elements' errors in proportion.", "Without spin–orbit coupling, which lowers free atoms of Tl, Pb, Bi and Po, the cohesive energy is too high.", "A label such as Bi1 counts that element's sites, in the structure's order.", "The formation energy is relative to rhombohedral Bi, fcc Au and orthorhombic S₈.", "Our list of phases has no other structure of this formula, so none was compared.", "Without spin–orbit coupling, the gap in r²SCAN+rVV10 of a compound of Pb, Bi or Po can be far wider than the real one, as it is in PbTe and Bi₂Te₃.", "With spin–orbit coupling a gap in r²SCAN+rVV10 is usually too narrow, so it needn't be nearer the real one than the gap without."], "caution": "Some of these results are doubtful; see the notes after them.", "structure": {"cell": {"a": 13.878, "b": 4.046, "c": 16.172, "beta": 96.01}, "sites": [["Bi", "4i", 0.0475, 0, 0.2768], ["Bi", "4i", 0.2153, 0, 0.609], ["Bi", "4i", 0.2861, 0, 0.1059], ["Au", "2a", 0, 0, 0], ["Au", "2d", 0, 0.5, 0.5], ["S", "4i", 0.0641, 0, 0.8713], ["S", "4i", 0.1694, 0, 0.4323], ["S", "4i", 0.3252, 0, 0.758], ["S", "4i", 0.3374, 0, 0.9569], ["S", "4i", 0.4373, 0, 0.3597]], "relaxed_in": "r²SCAN+rVV10", "before_relaxation": {"source": "a guess, made by putting other elements into another crystal's structure, and relaxing or resizing it with learned potentials", "space_group": "C2/m", "cell": {"a": 14.034, "b": 4.098, "c": 16.344, "beta": 97.33}, "sites": [["Bi", "4i", 0.0478, 0, 0.2796], ["Bi", "4i", 0.2145, 0, 0.6104], ["Bi", "4i", 0.2904, 0, 0.1037], ["Au", "2a", 0, 0, 0], ["Au", "2d", 0, 0.5, 0.5], ["S", "4i", 0.0635, 0, 0.8738], ["S", "4i", 0.1734, 0, 0.4304], ["S", "4i", 0.3297, 0, 0.7569], ["S", "4i", 0.3345, 0, 0.956], ["S", "4i", 0.4372, 0, 0.3606]]}}, "values": {"formation_energy_eV_per_atom": -0.343, "energy_above_hull_meV_per_atom": 45, "cohesive_energy_eV_per_atom": 3.32, "band_gap_eV": 0.11, "gap_is_direct": true, "least_direct_gap_eV": 0.11, "density_g_per_cm3": 7.24, "volume_Å3_per_atom": 25.08, "magnetic_order": "none", "formation_energy_with_spin_orbit_eV_per_atom": -0.239, "band_gap_with_spin_orbit_eV": 0.0, "states_at_fermi_level_with_spin_orbit_per_eV_per_atom": null, "dimensions_of_bonding": 3, "is_polar": false, "nearest_neighbours_Å": {"Au–S": 2.34, "Bi–S": 2.58}, "neighbours": {"Bi1 and Bi2": "6 S at 2.71 to 3.01 Å [BiS₆ octahedron, uneven bonds, angles 80 to 101°]", "Bi3": "5 S (1 at 2.58, 2 at 2.77 and 2 at 2.90 Å) [2 more S at 3.47 Å]", "Au1": "6 S (2 at 2.35 and 4 at 3.06 Å, the nearest two 180° apart)", "Au2": "2 S at 2.34 Å (180° apart) [4 more S at 3.37 Å]", "S1": "1 Au at 2.35 Å and 3 Bi (1 at 2.71 and 2 at 2.90 Å)", "S2": "4 Bi (2 at 2.71, 1 at 2.86 and 1 at 2.88 Å)", "S3": "3 Bi (1 at 2.71 and 2 at 2.78 Å)", "S4": "3 Bi (1 at 2.58 and 2 at 2.77 Å) and 2 Au at 3.06 Å", "S5": "1 Au at 2.34 Å and 4 Bi (2 at 2.94 and 2 at 3.01 Å)"}, "shortest_distances_of_other_pairs_Å": {"Bi–Au": 3.88}, "lowest_mixture_of_other_formulas": [{"formula": "Bi2S3", "space_group": "Pnma", "share_of_atoms": 0.833, "formation_energy_eV_per_atom": -0.454, "structure_is_from": "the Materials Project"}, {"formula": "AuS", "space_group": "C2/m", "share_of_atoms": 0.111, "formation_energy_eV_per_atom": -0.089, "structure_is_from": "our own calculations"}, {"formula": "Au", "share_of_atoms": 0.056}], "energy_above_that_mixture_meV_per_atom": 45}, "notes_on_the_results": {"notes": ["The values with spin–orbit coupling rest on a further run, with no atom moved. All the others leave it out. In our tests on four compounds of Pb, formation energies lay 0.12 eV per atom below measured enthalpies on average without the coupling, and 0.03 below with it. Its states at the Fermi level have no value with spin–orbit coupling, since the mesh of k-points doesn't resolve so few.", "With a gap as narrow as this crystal's, r²SCAN+rVV10 can put the wrong valley lowest, as it does in Ge.", "Through its 6 S, Bi1 shares edges with 5 Bi, and corners with 5 Bi (Bi–S–Bi 117 to 161°) and 3 Au. Through its 6 S, Bi2 shares edges with 7 Bi, and corners with 3 Bi (Bi–S–Bi 157 to 161°) and 2 Au. Through its 5 S, Bi3 shares edges with 4 Bi and 3 Au, and corners with 2 Bi (Bi–S–Bi 117°) and 2 Au. Through its 6 S, Au1 shares edges with 6 Bi and 2 Au, and corners with 6 Bi. Through its 2 S, Au2 shares corners with 8 Bi.", "The relaxed crystal is itself among the listed phases, one built by analogy with a form of AgBi₃S₅.", "No moments survive from a start with parallel spins.", "The band gap is direct, at the zone-boundary point k = (1, 0, −0.5). Here k is in the reciprocal axes of the conventional cell.", "With spin–orbit coupling any gap is at most 0.05 eV."]}, "run_times": {"relaxation_and_ground_state": ["The learned potential PET-MAD, first guess at the structure, which DFT may not use (18 atoms): 11 s on 4 vCPUs (Intel Xeon).", "r²SCAN+rVV10 single point, 3 runs (18 atoms): from 9 s (24 k-points, spin-polarised) to 12 s (90 k-points) on 16 vCPUs (AMD EPYC), summing to 31 s.", "r²SCAN+rVV10 single point (18 atoms, 36 k-points): 17 s on 4 vCPUs (AMD EPYC).", "r²SCAN+rVV10 relaxation (18 atoms, 48 k-points, 7 steps): 20 s on 16 vCPUs (AMD EPYC).", "r²SCAN+rVV10 single point with band energies, 2 runs (18 atoms, 54 k-points): 9 s (bands at 18 k-points) and 19 s (bands at 111 k-points) on 16 vCPUs (AMD EPYC).", "r²SCAN+rVV10+SOC single point with band energies (18 atoms, 36 k-points, bands at 9 k-points): 25 s on 16 vCPUs (AMD EPYC).", "r²SCAN+rVV10+SOC single point with density of states (18 atoms, 54 k-points, 432-point k-mesh for the density of states): 6.7 min on 16 vCPUs (AMD EPYC).", "Together these used 2.3 vCPU-hours."]}}